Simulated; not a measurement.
{"formula": "RbAg3Br6", "space_group": "P1", "property": "orbital make-up of the electronic states", "method": {"name": "r²SCAN+rVV10, with Löwdin's projections of the states", "program": "our DFT code", "known_error": "In our tests on 61 crystals, our DFT code and VASP agreed within 0.05 eV on a centre and 1 point on a share nine times in ten, but another choice of orbitals often changes a share by 10 to 60% of itself, and typically moves a centre by 0.1 eV, or by 0.3 for an early metal's d and 0.7 for a metal's p."}, "notes": ["Our DFT code projects the states on free atoms' orbitals, made orthogonal by Löwdin's method, and our own script averages over energy, so counts and shares are approximate.", "A shell's centre is the mean energy of the middle 80% of its filled states, over all its element's atoms, and its marks are the means around their 10% and 90% points. Its count includes its share of the bonds, so a formally empty shell has one too.", "Energies are from the Fermi level, and states are counted down to −12 eV, or −17 for Rb 4p and Br 4p. A shell may have gaps between its marks, so its centre is a mean and needn't be a level. Weight in a distant band can pull a mark far out, and the centre too.", "Densities of states are of both spins, and are converged to about 5%, except beside narrow peaks and in dips. Those at the Fermi level are averaged over about 0.1 eV, so beside a steep edge they take in its tail.", "The empty d shell of Rb isn't projected on, though those of Ca, Sr and Ba are. So the other atoms' figures take in part of that weight, and can read up to about a fifth higher than they would beside one of those three.", "The rest of the states lies in shells that aren't named, such as most elements' outer s, or in no orbital, as between the atoms. Most metals' empty p shells aren't projected on, so their neighbours' counts and shares take in part of that weight.", "These states are calculated without spin–orbit coupling, which would split Br 4p and Rb 4p."], "caution": "The crystal's structure or ground state is in some doubt; see the notes after the results.", "structure": {"cell": {"a": 7.225, "b": 7.201, "c": 7.291, "alpha": 62.05, "beta": 64.69, "gamma": 66.12}, "sites": [["Rb", "1a", 0, 0, 0], ["Ag", "1a", 0.2987, 0.1968, 0.2591], ["Ag", "1a", 0.425, 0.445, 0.6654], ["Ag", "1a", 0.7915, 0.7043, 0.7377], ["Br", "1a", -0.0412, 1.0351, 0.4777], ["Br", "1a", 0.0245, 0.5381, 0.9878], ["Br", "1a", 0.1584, 0.4138, 0.5096], ["Br", "1a", 0.4804, 0.0258, 0.9572], ["Br", "1a", 0.5748, 0.4317, 0.0392], ["Br", "1a", 0.5762, 0.7898, 0.4884]], "relaxed_in": "r²SCAN+rVV10", "starting_structure": "a calculated one from the Alexandria database"}, "values": {"filled_shells": {"Rb 4p": {"electrons_per_atom": 6.0, "centre_eV": -9.77, "lower_mark_eV": -9.8, "upper_mark_eV": -9.7}, "Ag 4d": {"electrons_per_atom": 9.7, "centre_eV": -3.19, "lower_mark_eV": -4.7, "upper_mark_eV": -1.2}, "Br 4p": {"electrons_per_atom": 5.5, "centre_eV": -2.21, "lower_mark_eV": -4.5, "upper_mark_eV": -0.7}}, "states_at_the_fermi_level_per_eV_per_atom": 0.14, "mean_states_per_eV_per_atom_in_ranges_from_the_fermi_level": {"−1.5 to 0 eV": 1.07, "−0.3 to 0 eV": 0.28, "0 to 0.3 eV": 0.28, "0 to 1.5 eV": 0.13}, "shares_at_the_fermi_level_percent": {"Br 4p": 70, "Ag 4d": 27, "the rest": 3}, "states_at_the_fermi_level_per_eV_per_atom_of_its_element": {"Ag 4d": 0.13, "Br 4p": 0.17}}, "ground_state": {"method": "r²SCAN+rVV10", "program": "our DFT code", "energy_above_hull_meV_per_atom": 47, "magnetic_order": "none"}, "notes_on_the_results": {"notes": ["Within 1.5 eV of the Fermi level the density of states, per eV and atom and averaged over about 0.1 eV, is highest (1.82) at −1.20 eV. It stays above half of that from −2.78 to −0.38 eV, which reaches beyond those 1.5 eV. Within 1.5 eV of the Fermi level it is lowest (0.000) at the upper end of that range.", "The remaining notes are on the crystal's structure and ground state.", "The crystal's relaxation moved far from the starting structure.", "The ground state's bands, in r²SCAN+rVV10, touch or overlap only slightly, and that functional can close a real gap."]}, "run_times": {"this_property": ["Our DFT code, r²SCAN+rVV10 single point with density of states (10 atoms, 6×6×6 k-mesh, 11×11×11 k-mesh for the density of states): 4.4 min on 16 vCPUs (Intel Xeon)."]}}